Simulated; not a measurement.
{"formula": "CeFe2Al8", "space_group": "Pbam", "property": "orbital make-up of the electronic states", "method": {"name": "r²SCAN, with Löwdin's projections of the states", "program": "our DFT code", "known_error": "In our tests on 61 crystals, our DFT code and VASP agreed within 0.05 eV on a centre and 1 point on a share nine times in ten, but another choice of orbitals often changes a share by 10 to 60% of itself, and typically moves a centre by 0.1 eV, or by 0.3 for an early metal's d and 0.7 for a metal's p."}, "notes": ["Our DFT code projects the states on free atoms' orbitals, made orthogonal by Löwdin's method, and our own script averages over energy, so counts and shares are approximate.", "A shell's centre is the mean energy of the middle 80% of its filled states, over all its element's atoms, and its marks are the means around their 10% and 90% points. Its count includes its share of the bonds, so a formally empty shell has one too.", "Energies are from the Fermi level, and states are counted down to −12 eV, or −17 for Ce 5d and Al 3p. A shell may have gaps between its marks, so its centre is a mean and needn't be a level. Weight in a distant band can pull a mark far out, and the centre too.", "Densities of states are of both spins, and are converged to about 5%, except beside narrow peaks and in dips. Those at the Fermi level are averaged over about 0.1 eV, so beside a steep edge they take in its tail.", "The rest of the states lies in shells that aren't named, such as most elements' outer s, or in no orbital, as between the atoms. Most metals' empty p shells aren't projected on, so their neighbours' counts and shares take in part of that weight.", "The d shell of Ce is wide enough to take in part of the neighbours' states, so its weight in the filled states and at the Fermi level can be too high.", "These states are calculated without spin–orbit coupling, which would split Ce 4f.", "The remaining notes are on the crystal's structure and ground state.", "r²SCAN leaves the 4f electron of trivalent Ce at the Fermi level, which can make an insulator a metal. A partly filled 4f shell has several states in r²SCAN, and a calculation can end in one that is up to 0.1 eV per atom above the lowest.", "r²SCAN can give a metal moments that are too large, or that the real one lacks, and can choose the wrong order."], "structure": {"cell": {"a": 12.427, "b": 14.266, "c": 4.042}, "sites": [["Ce", "4g", 0.1602, 0.1805, 0], ["Fe", "4g", 0.032, 0.587, 0], ["Fe", "4g", 0.1482, 0.9012, 0], ["Al", "2a", 0, 0, 0], ["Al", "2d", 0, 0.5, 0.5], ["Al", "4g", 0.0925, 0.7453, 0], ["Al", "4g", 0.1679, 0.4532, 0], ["Al", "4h", 0.0247, 0.8677, 0.5], ["Al", "4h", 0.0488, 0.3205, 0.5], ["Al", "4h", 0.1589, 0.6211, 0.5], ["Al", "4h", 0.1668, 0.0065, 0.5], ["Al", "4h", 0.2324, 0.8265, 0.5]], "relaxed_in": "r²SCAN", "starting_structure": "a calculated one from the Materials Project"}, "values": {"filled_shells": {"Ce 5d": {"electrons_per_atom": 2.5, "centre_eV": -2.84, "lower_mark_eV": -6.1, "upper_mark_eV": -0.9}, "Ce 4f": {"electrons_per_atom": 1.2, "centre_eV": -0.44, "lower_mark_eV": -1.7, "upper_mark_eV": -0.1}, "Fe 3d": {"electrons_per_atom": 7.1, "centre_eV": -2.04, "lower_mark_eV": -3.9, "upper_mark_eV": -0.7}, "Al 3p": {"electrons_per_atom": 2.1, "centre_eV": -3.73, "lower_mark_eV": -7.9, "upper_mark_eV": -1.0}}, "states_at_the_fermi_level_per_eV_per_atom": 0.31, "mean_states_per_eV_per_atom_in_ranges_from_the_fermi_level": {"−1.5 to 0 eV": 0.6, "−0.3 to 0 eV": 0.38, "0 to 0.3 eV": 0.38, "0 to 1.5 eV": 1.03}, "shares_at_the_fermi_level_percent": {"Ce 4f": 50, "Fe 3d": 21, "Al 3p": 18, "Ce 5d": 5, "the rest": 7}, "states_at_the_fermi_level_per_eV_per_atom_of_its_element": {"Ce 5d": 0.16, "Ce 4f": 1.67, "Fe 3d": 0.35, "Al 3p": 0.074}}, "ground_state": {"method": "r²SCAN", "program": "our DFT code", "energy_above_hull_meV_per_atom": 0, "magnetic_order": "antiferromagnetic"}, "notes_on_the_results": {"notes": ["Within 1.5 eV of the Fermi level the density of states, per eV and atom and averaged over about 0.1 eV, is highest (1.74) at +1.15 eV. Within 1.5 eV of the Fermi level it is lowest (0.31) at the Fermi level."]}, "run_times": {"this_property": ["Our DFT code, r²SCAN single point with density of states (88 atoms, 45 k-points, 240-point k-mesh for the density of states, spin-polarised): 36 min on 32 vCPUs (Intel Xeon)."]}}